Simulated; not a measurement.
{"formula": "Y5Mg2Ni2", "space_group": "Cmce", "property": "electric field gradients and quadrupole couplings", "method": {"name": "r²SCAN", "program": "our DFT code", "known_error": "In our tests on 74 crystals, 83 quadrupole couplings of various elements lay typically 10% from the measured ones, and within 25% four times in five, though small ones can be far off."}, "notes": ["The gradients are for atoms at rest. Vzz is the tensor's principal value of largest size. A coupling is the size of eQVzz/h, for the isotope's tabulated quadrupole moment Q (Stone, IAEA, INDC(NDS)-0833, 2021). A site's number counts its element's sites in the structure's order.", "The gradient at Ni is less sure than the known error says. In our repeats of gradients over 0.3 × 10²¹ V/m² that passed our other checks, our DFT code's and VASP's sizes differed by over a quarter at 17 of 48 sites of Ni and 12 of 44 of Ir, against 4% of all others."], "caution": "Some of these results are doubtful; see the notes after them.", "values": {"sites": {"Y1": {"Vzz_1e21_V_per_m2": 3.52, "asymmetry": 0.49}, "Y2": {"Vzz_1e21_V_per_m2": 3.04, "asymmetry": 0.86}, "Mg": {"Vzz_1e21_V_per_m2": -1.18, "asymmetry": 0.11, "Vzz_axis": "along a", "isotope": "25Mg", "quadrupole_coupling_size_MHz": 5.68, "highest_NQR_line_MHz": 1.7}, "Ni": {"Vzz_1e21_V_per_m2": -2.26, "asymmetry": 0.38, "isotope": "61Ni", "quadrupole_coupling_size_MHz": 8.86, "highest_NQR_line_MHz": 4.53}}}, "structure": {"cell": {"a": 17.24, "b": 7.427, "c": 7.203}, "sites": [["Y", "4a", 0, 0, 0], ["Y", "16g", 0.1137, 0.1873, 0.321], ["Mg", "8d", 0.2299, 0, 0], ["Ni", "8f", 0, 0.1194, 0.6125]], "relaxed_in": "r²SCAN", "starting_structure": "a calculated one from the Alexandria database"}, "ground_state": {"method": "r²SCAN", "program": "our DFT code", "energy_above_hull_meV_per_atom": 94, "magnetic_order": "none"}, "notes_on_the_results": {"notes": ["At Y1, Y2 and Ni, a coarser mesh of k-points may change the gradient by up to a quarter, or by 0.04 × 10²¹ V/m² where it is small.", "Where the asymmetry is near 1, Vzz's sign and axis say little."]}, "run_times": {"this_property": ["Our DFT code, r²SCAN single point with electric field gradients, 2 runs (18 atoms): 24 s (200 k-points) and 50 s (420 k-points) on 16 vCPUs (Intel Xeon)."]}}